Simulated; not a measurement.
{"formula": "Y2Bi", "space_group": "I4/mmm", "property": "magnetic ordering temperature, exchange couplings and magnons", "method": {"name": "r²SCAN linear response, with a classical Monte Carlo", "program": "The DFT code and UppASD 6.0.2"}, "notes": ["The spins are turned slightly, with all the electrons free to relax, and the energy is mapped on E = −Σ J e·e over pairs of unit vectors, so a positive J favours parallel spins.", "The Curie–Weiss temperature is much rougher than an ordering temperature, and can have the wrong sign where couplings compete.", "A coupling's neighbours are the number of such pairs that an atom of its first site has, on average.", "An element's sites are numbered as they come in the structure.", "The values leave out spin–orbit coupling.", "The remaining notes are on the crystal's structure and ground state.", "r²SCAN+rVV10 can give a metal moments that are too large, or that the real one lacks, and can choose the wrong order."], "caution": "Some of these results are doubtful; see the notes after them.", "structure": {"cell": {"a": 4.519, "c": 17.237}, "sites": [["Y", "4c", 0, 0.5, 0], ["Y", "4e", 0, 0, 0.1778], ["Bi", "4e", 0, 0, 0.3617]], "relaxed_in": "r²SCAN+rVV10", "starting_structure": "a calculated one, made by putting other elements into a structure from the Materials Project or the Crystallography Open Database and relaxing it with the learned potential PET-OMat"}, "values": {"curie_temperature_K": 245, "mean_field_temperature_K": 499, "curie_weiss_temperature_K": 499, "model_keeps_the_order": true, "magnon_bandwidth_meV": 661, "spin_wave_stiffness_meV_Å2": 364, "exchange_stiffness_pJ_per_m": 2.0, "mean_spins_with_what_they_induce_μB": {"Y1": 1.2}, "chief_couplings": [{"pair": "Y1–Y1", "distance_Å": 3.2, "neighbours": 4, "J_meV": 41.9}, {"pair": "Y1–Y1", "distance_Å": 4.52, "neighbours": 2, "J_meV": -30.8}, {"pair": "Y1–Y1", "distance_Å": 4.52, "neighbours": 2, "J_meV": -2.5}, {"pair": "Y1–Y1", "distance_Å": 6.39, "neighbours": 4, "J_meV": 5.1}, {"pair": "Y1–Y1", "distance_Å": 7.15, "neighbours": 8, "J_meV": 1.1}, {"pair": "Y1–Y1", "distance_Å": 9.04, "neighbours": 2, "J_meV": -3.6}, {"pair": "Y1–Y1", "distance_Å": 9.04, "neighbours": 2, "J_meV": -1.5}, {"pair": "Y1–Y1", "distance_Å": 11.2, "neighbours": 8, "J_meV": -1.0}, {"pair": "Y1–Y1", "distance_Å": 11.2, "neighbours": 8, "J_meV": 0.2}]}, "ground_state": {"method": "r²SCAN+rVV10", "program": "dft", "energy_above_hull_meV_per_atom": 28, "magnetic_order": "ferromagnetic"}, "notes_on_the_results": {"notes": ["In this calculation it is a metal. The moments on Y2 (0.40 μB) and Bi (0.12 μB) count as induced, and not as spins. Induced moments are by Hirshfeld's partitioning.", "All of one atom's couplings add up to: Y1 +129 meV. The model fades them out between 12 and 24 Å, and each sum is of the faded ones, though the chief couplings are given whole.", "In the model this order is stable against every small turn, so no spiral, canting or other order lies lower.", "Moments this small change their size as they turn, which the model leaves out, so the temperatures may be wrong by a factor of two or more. Couplings that oppose this order cancel 45% of those that favour it. The Monte Carlo's figure is sensitive to errors in that share.", "The magnons are from linear spin-wave theory without anisotropy. Their stiffness is the geometric mean of three principal values that run from 260 to 710 meV Å². The higher magnons would be broadened by the electrons' spin flips. The model holds these small moments at a fixed size, so its magnons may be far off.", "The response is on a k-mesh of 512 points, with a smearing of 0.1 eV.", "A metal's distant couplings converge slowly. In our test on 142 metals of up to 16 atoms, by the force theorem, a k-mesh 1.5 times as fine, with the couplings faded out by 36 Å, changed the mean-field temperature by a median 1%. It changed those stiffnesses and magnon speeds that we would give as values by a median 3%, and one in ten by over 14%, and it reversed the order's stability against small turns in 9 of the metals.", "The remaining notes are on the crystal's structure and ground state.", "Another structure of this formula, one from OQMD in space group P4/nmm, lies 27 meV per atom below the crystal."]}, "run_times": {"this_property": ["r²SCAN single point (6 atoms, 100 k-points, spin-polarised, light settings): 5 s on 4 vCPUs (AMD EPYC).", "r²SCAN single point with exchange couplings (6 atoms, 512 k-points, spin-polarised): 13 min on 8 vCPUs (Intel Xeon).", "UppASD, classical Heisenberg Monte Carlo temperature scan with the model's ground state and spin waves (2 spins and 652 couplings per cell, supercells of some thousands of spins): 5.2 min on 2 vCPUs (Intel Xeon).", "Together these used 1.8 vCPU-hours."]}}